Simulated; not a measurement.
{"formula": "KSnAsS5", "space_group": "Pbam", "property": "Bader charges", "method": {"name": "r²SCAN+rVV10, with Bader's analysis of the density", "program": "our DFT code", "known_error": "In our tests on over 100 crystals, our DFT code's and VASP's mean charges of an element differed by 0.01 e in the median, and by about 0.3 e at most, in perchlorates, where our DFT code's match a calculation with all the electrons."}, "notes": ["Sites are numbered by element in the order of the structure's list, and are given only where an element's atoms differ by 0.05 e or more.", "A Bader charge is not an oxidation state: in a salt it's usually smaller, and in an alloy it also counts how the atoms share the space.", "Our own script averages the atoms' charges, and gives any maximum of the density on a bond between two like atoms of a non-metal or metalloid to those atoms.", "The values leave out spin–orbit coupling.", "The remaining notes are on the crystal's structure and ground state.", "The gap in r²SCAN+rVV10 is typically 20 to 30% too narrow, by our tests."], "structure": {"cell": {"a": 8.121, "b": 13.799, "c": 7.44}, "sites": [["K", "4g", 0.1079, 0.339, 0], ["Sn", "4e", 0, 0, 0.233], ["As", "4h", 0.2006, 0.7744, 0.5], ["S", "4g", 0.212, 0.0397, 0], ["S", "4h", 0.1288, 0.4083, 0.5], ["S", "4h", 0.2164, 0.0238, 0.5], ["S", "8i", 0.049, 0.816, 0.263]], "relaxed_in": "r²SCAN+rVV10", "starting_structure": "a measured one from the Crystallography Open Database"}, "values": {"mean_charges_e": {"K": 0.85, "Sn": 1.63, "As": 0.87, "S": -0.67}, "charges_of_unlike_sites_e": {"S1": -0.98, "S2": -0.31, "S3": -0.41, "S4": -0.82}, "mean_basin_volumes_Å3": {"K": 22.8, "Sn": 15.2, "As": 20.3, "S": 29.8}}, "ground_state": {"method": "r²SCAN+rVV10", "program": "our DFT code", "energy_above_hull_meV_per_atom": 1, "magnetic_order": "none"}, "run_times": {"this_property": ["Our DFT code, r²SCAN+rVV10 single point with Bader charges (32 atoms, 48 k-points): 29 s on 16 vCPUs (AMD EPYC)."]}}